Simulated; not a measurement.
{"formula": "Ag3AsS4", "space_group": "Pmn2_1", "property": "piezoelectric response", "method": {"name": "r²SCAN, from the Berry phases and stresses of strained cells, the Born charges and the vibrations at Γ, at 0 K", "program": "dft", "known_error": "In our tests of r²SCAN on three crystals like wurtzite, d₃₃ was 2 to 20% from the measured one, and a soft crystal's coefficients, or those whose electrons' and atoms' parts largely cancel, can be much further off."}, "notes": ["The coefficients are the independent ones of one domain, in Voigt's notation, with x along a and y in the plane of a and b. e is for a held strain, and d for a free crystal.", "The remaining notes are on the crystal's structure and ground state.", "r²SCAN puts Cu's and Ag's filled d levels too high, so such a compound's gap is typically 0.6 to 1.1 eV too narrow, and can close."], "caution": "Some of these results are doubtful; see the notes after them.", "values": {"largest_longitudinal_e_C_per_m2": 0.65, "largest_longitudinal_d_pC_per_N": null, "largest_shear_d_pC_per_N": null, "size_of_hydrostatic_d_pC_per_N": null, "largest_longitudinal_g_mV_m_per_N": 208, "largest_thickness_coupling_k2_percent": 6.8, "largest_shear_thickness_coupling_k2_percent": null, "largest_clamped_film_e31f_C_per_m2": 0.76, "largest_harvesting_figure_GPa": 5.8, "e_C_per_m2": {"e15": 0.16, "e24": 0.2, "e31": 0.09, "e32": 0.28, "e33": -0.65}, "d_pC_per_N": null, "elastic_constants_GPa": {"C11": 62.7, "C12": 44.6, "C13": 27.4, "C22": 75.5, "C23": 46.5, "C33": 64.3, "C44": 11.0, "C55": 12.0, "C66": 11.4}}, "structure": {"cell": {"a": 7.818, "b": 6.987, "c": 6.613}, "sites": [["Ag", "2a", 0, 0.1499, 0], ["Ag", "4b", 0.2326, 0.3091, 0.4593], ["As", "2a", 0, 0.8141, 0.4786], ["S", "2a", 0, 0.1026, 0.6098], ["S", "2a", 0, 0.8133, 0.1478], ["S", "4b", 0.2293, 0.6589, 0.5833]], "relaxed_in": "r²SCAN", "starting_structure": "a measured one from the Crystallography Open Database"}, "ground_state": {"method": "r²SCAN", "program": "dft", "energy_above_hull_meV_per_atom": 0, "magnetic_order": "none"}, "notes_on_the_results": {"notes": ["Strain coefficients, for a free crystal, as calculated but too unsure to count: d₁₅ = 13.4, d₂₄ = 17.9, d₃₁ = −2.1, d₃₂ = 19.3 and d₃₃ = −23.2 pC/N.", "The longitudinal e is largest in size along c, at −0.65 C/m². Of that, +0.47 comes from the electrons with the atoms held, and −1.12 from the atoms' shifts.", "A plate's most nearly longitudinal thickness vibration has a coupling k² of up to 6.8%, with the plate's normal along c. Along it, the static permittivity with the cell held is 10.3, and the stiffness against stretching is 64 GPa. A shear thickness vibration's k² is too unsure to count as a result, since a small error in the forces would change it by more than a quarter.", "In a film that its substrate holds in the plane, the transverse coefficient e₃₁,f, which is the charge on its faces for a stretch in the plane, is up to 0.76 C/m² in size, with the film's normal along c. The harvesting figure e₃₁,f²/ε is up to 5.8 GPa, with the normal along c, where the film's relative permittivity is 11.0.", "The strain coefficients d are too unsure to count one by one, since together they would change by more than a quarter with C₁₁, C₂₂, … C₆₆ each 1 GPa stiffer and the vibrations stiffer by their likely error. Most of that change comes from the vibrations, the lowest of which is at 25 cm⁻¹. So stiffened, the largest longitudinal d would be 17.3 pC/N and the largest shear coefficient would be 27.4 pC/N. A plate's largest voltage coefficient g is less sensitive, and is 208 mV m/N in size, with the field along c. The hydrostatic coefficient is too unsure to count as a result, since a small error in the forces would change it by more than a quarter. The least principal strain coefficient for a field along the polar axis is too unsure to count as a result, since a small error in the forces would change it by more than a quarter.", "Those oversensitive figures came out as follows: the shear k² 13.9%, the largest longitudinal d 23.2 pC/N, the largest shear coefficient 36.6 pC/N, the hydrostatic coefficient 6.0 pC/N and the least principal strain coefficient −19.3 pC/N."]}, "run_times": {"this_property": ["r²SCAN DFPT Γ-point phonons, permittivity and Born charges with their ground state (16 atoms, 72 k-points, 1,200-point k-mesh for the field's response in a reduced basis): 36 min on 16 vCPUs (Intel Xeon).", "r²SCAN single point with Berry-phase polarisation, 7 runs (16 atoms, 294 k-points): 97 s to 2.9 min each on 16 vCPUs, summing to 16 min.", "Together these used 14 vCPU-hours."]}}